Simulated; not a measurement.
{"formula": "Ba2ScCl7", "space_group": "P2_1/c", "property": "effective masses", "method": {"name": "r²SCAN+rVV10 without spin–orbit coupling or phonons, as the bare bands' conductivity masses, averaged over each edge's carriers at 300 K", "program": "The DFT code and BoltzTraP2 26.3.1"}, "notes": ["A carrier's mass is the harmonic mean over directions.", "The distance to the next band is the least at one k-point, among the states within 0.1 eV of the edge.", "A density-of-states mass gives the effective density of states at 300 K, and can lie under the conductivity mass where a band isn't parabolic.", "Values are capped at 50 mₑ. A heavier mass is only rough, and the interpolation's noise can make it far too light.", "The remaining notes are on the crystal's structure and ground state.", "The gap of a halide in r²SCAN+rVV10 is typically 25 to 35% too narrow, by our tests."], "caution": "Some of these results are doubtful; see the notes after them.", "structure": {"cell": {"a": 6.865, "b": 13.419, "c": 11.985, "beta": 95.67}, "sites": [["Ba", "4e", 0.2381, 0.1621, 0.0093], ["Ba", "4e", 0.2394, 0.5748, 0.1319], ["Sc", "4e", 0.2971, 0.6313, 0.7041], ["Cl", "4e", 0.0291, 0.7438, 0.7357], ["Cl", "4e", 0.0397, 0.5002, 0.6545], ["Cl", "4e", 0.1275, 0.1237, 0.5224], ["Cl", "4e", 0.2721, 0.6949, 0.5077], ["Cl", "4e", 0.3753, 0.563, 0.8901], ["Cl", "4e", 0.4574, 0.0098, 0.8585], ["Cl", "4e", 0.4527, 0.2335, 0.2586]], "relaxed_in": "r²SCAN+rVV10", "starting_structure": "a calculated one from the Materials Project"}, "values": {"electron_mass_mₑ": 5.5, "electron_masses_by_direction_mₑ": {"along a": 2.4, "along b": 8.8, "normal to the ab plane": "over 50"}, "electron_density_of_states_mass_mₑ": 7.5, "effective_density_of_conduction_states_at_300_K_per_cm3": 5.2e+20, "conduction_bottom_at": "Γ", "distance_to_the_next_conduction_band_eV": 0.0, "hole_mass_mₑ": 5.4, "hole_masses_by_direction_mₑ": {"at 14° from a": 3.0, "at 14° from the normal to the ab plane": 8.0, "along b": 11}, "hole_density_of_states_mass_mₑ": 4.0, "effective_density_of_valence_states_at_300_K_per_cm3": 2e+20, "valence_top_at": "Γ", "distance_to_the_next_valence_band_eV": 0.0}, "ground_state": {"method": "r²SCAN+rVV10", "program": "dft", "energy_above_hull_meV_per_atom": 8, "magnetic_order": "none"}, "notes_on_the_results": {"notes": ["Electrons, whose edge lies at Γ: 2.43 mₑ along a, 8.84 along b and 56 normal to the ab plane, with a harmonic mean of 5.53. Their density-of-states mass, with all bands and valleys, is 7.54 mₑ. At the edge's own wavevector, the next band lies 0.02 eV higher. Among the states within 0.1 eV of the edge, that vertical distance falls to zero."], "on_the_method": {"known_error": "We have no test on bands as narrow as its electrons' and holes', whose masses depend strongly on the functional, and whose real carriers often hop as small polarons."}}, "run_times": {"this_property": ["r²SCAN+rVV10 single point with band energies, 6 runs (40 atoms, 12 k-points): from 11 s (bands at 1 k-point) to 2.3 min (bands at 320 k-points) on 16 vCPUs, summing to 6.7 min.", "BoltzTraP2, band interpolation and Boltzmann transport (40 atoms, 20 bands, 187 irreducible k-points): 5 s on 4 vCPUs (AMD EPYC).", "Together these used 1.8 vCPU-hours."]}}